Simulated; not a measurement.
{"formula": "Ni2AuGe4", "space_group": "R-3m", "property": "optical response and colour of a metal", "method": {"name": "r²SCAN", "program": "dft", "known_error": "In our tests on 21 metals, its reflectance near 633 nm missed the measured one by 4 percentage points in the median, but by 19 to 28 in copper, TiN and AuAl₂, and in an earlier test by 38 in VN."}, "notes": ["The spectrum is that of independent particles, without local fields or spin–orbit coupling. The free electrons' damping isn't calculated, but taken as 0.1 eV. The transitions between bands are smeared by 0.1 eV, and their lifetimes, which would smooth peaks and dips, are left out.", "A reflectance is a flat surface's at normal incidence, and the colour is that of its mirror reflection in daylight. They and ε are means over polarisations. The film is free-standing and has that mean ε, and the sunlight is AM1.5G. The sphere is far smaller than the wavelength, and a value for a range is a mean over photon energy.", "The lowest plasmon is taken as the first energy at which ε₁ rises through zero with an ε₂ under 2, or under 5 if that zero is sharp. The strongest peak of energy loss can lie far higher. Over 8 eV ε₁ often grazes zero, so the plasmon can be many eV wide, and another zero could have counted. Its energy hasn't been tested against measurement."], "values": {"unscreened_plasma_energy_of_free_electrons_eV": 5.77, "least_unscreened_plasma_energy_over_polarisations_eV": 4.15, "polarisation_of_plasmon_and_onset": "across c", "lowest_plasmon_eV": 17.18, "interband_onset_eV": null, "reflectance_percent": {"450 nm": 61, "550 nm": 58, "633 nm": 61, "650 nm": 61}, "permittivity_at_633_nm": {"ε1": -3.3, "ε2": 25}, "interband_ε2": {"0.5 eV": 63, "0.75 eV": 41, "1 eV": 28, "1.25 eV": 30, "1.5 eV": 30, "2 eV": 24, "3 eV": 19, "5 eV": 8.6}, "plasmonic_quality_−ε1/ε2_at_633_nm": 0.13, "colour_CIELAB": {"L*": 81, "a*": 2, "b*": -1, "C*": 3}, "sunlight_absorbed_by_an_opaque_piece_percent": 36, "daylight_through_a_10_nm_film_percent": 18, "width_of_hyperbolic_range_eV": 0.0, "absorption_of_a_small_sphere_in_water_um2_per_um3": {"400 to 700 nm": 11, "700 to 1350 nm": 4.1}, "mean_interband_ε2_from_800_to_2500_nm": 36}, "structure": {"cell": {"a": 3.897, "c": 25.288}, "sites": [["Ni", "6c", 0, 0, 0.1025], ["Au", "3a", 0, 0, 0], ["Ge", "6c", 0, 0, 0.1984], ["Ge", "6c", 0, 0, 0.395]], "relaxed_in": "r²SCAN", "starting_structure": "a calculated one from the Alexandria database"}, "ground_state": {"method": "r²SCAN", "program": "dft", "energy_above_hull_meV_per_atom": 26, "magnetic_order": "none"}, "notes_on_the_results": {"notes": ["The free electrons' plasma energy is 5.77 eV (6.4 across c and 4.2 along c). The plasmon is given for light polarised across c, where the crystal conducts best. With the transitions between bands, the lowest plasmon lies at 17.18 eV, where that polarisation's ε₁ rises through zero and ε₂, with the free electrons' part, is 0.60.", "For light polarised across c, the ε₂ of the transitions between bands is already over 1 at 0.3 eV, the lowest energy that is looked at, so no onset is given. A clear window, in which it stays under 1 just above the plasmon, is looked for only where the plasmon lies under 5 eV.", "At 633 nm, by axis, ε is −8.2 + 24i across c and 6.5 + 26i along c. Depending on the polarisation, it reflects 64% across c and 55% along c, a contrast of 9 points.", "The absorption of a small sphere of it in water has no strong, clear peak between 0.5 and 5 eV, but rises to 63 μm² per μm³ by 5 eV. The sphere's plasmon needs ε₁ near −3.5 and a small ε₂.", "From 0.70 eV to 2.59 eV, ε₁ is negative for one polarisation and positive for another. But to count as hyperbolic it has to be larger in size than ε₂ in both, and no such range is 0.05 eV wide. Within that stretch it comes nearest at 1.19 eV, where ε is −15 + 33i across c and 12 + 27i along c."]}, "run_times": {"this_property": ["r²SCAN single point with independent-particle optics (7 atoms, 675 k-points, 101 bands, k·p interpolation between the k-points): 82 s on 4 vCPUs (AMD EPYC)."]}}